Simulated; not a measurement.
{"formula": "Sr2NiCu3", "space_group": "Fmmm", "property": "relaxed structure and formation energy", "method": {"name": "r²SCAN", "program": "dft", "known_error": "On alloys and other crystals with few anions or none in our tests, it missed measured formation enthalpies by 0.05 eV per atom and volumes by 1.5% on average. Its competing phases and elements may have used any of our builds. Put on one zero, their energies agreed within 0.13 meV per atom in nine of ten, but about one magnetic run in fifty ended in another state."}, "notes": ["A learned potential took the relaxation's first steps, and DFT finished it. No distortion of lower symmetry was looked for, except any that an order of spins or orbitals brings, so the crystal may be unstable against one.", "The hull is built from a list of measured and predicted phases of these elements, in the same method. Most of those were relaxed by a learned potential and then loosely by DFT, which in a few left the potential's cell as it was.", "In our tests the cohesive energies of 22 transition metals missed by 0.4 eV per atom on average, and a compound carries its elements' errors in proportion.", "The states at the Fermi level are averaged over about 0.1 eV.", "A label such as Sr1 counts that element's sites, in the structure's order.", "The formation energy is relative to fcc Sr (ferromagnetic in r²SCAN, unlike the real metal; the moments lower that metal by about 8 meV per Sr atom), ferromagnetic fcc Ni and fcc Cu.", "Our list of phases has no other structure of this formula, so none was compared."], "structure": {"cell": {"a": 8.328, "b": 8.564, "c": 14.409}, "sites": [["Sr", "8f", 0.25, 0.25, 0.25], ["Sr", "8h", 0, 0.2489, 0], ["Ni", "8i", 0, 0, 0.1661], ["Cu", "8i", 0, 0, 0.3307], ["Cu", "16n", 0.2467, 0, 0.0845]], "relaxed_in": "r²SCAN", "before_relaxation": {"source": "a calculated one from the Alexandria database", "space_group": "Fmmm", "cell": {"a": 8.435, "b": 8.514, "c": 14.66}, "sites": [["Sr", "8f", 0.25, 0.25, 0.25], ["Sr", "8h", 0, 0.2486, 0], ["Ni", "8i", 0, 0, 0.1663], ["Cu", "8i", 0, 0, 0.3307], ["Cu", "16n", 0.2467, 0, 0.0842]]}}, "values": {"formation_energy_eV_per_atom": 0.009, "energy_above_hull_meV_per_atom": 70, "cohesive_energy_eV_per_atom": 3.31, "band_gap_eV": 0.0, "states_at_fermi_level_per_eV_per_atom": 0.42, "unenhanced_sommerfeld_coefficient_mJ_per_K2_per_mol_of_atoms": 0.98, "density_g_per_cm3": 5.49, "volume_Å3_per_atom": 21.41, "magnetic_order": "none", "dimensions_of_bonding": 3, "is_polar": false, "nearest_neighbours_Å": {"Ni–Cu": 2.37, "Sr–Cu": 3.2}, "neighbours": {"Sr1": "8 Cu at 3.20 Å and 4 Ni at 3.22 Å", "Sr2": "10 Cu (4 at 3.20 and 6 at 3.25 Å) and 2 Ni at 3.21 Å", "Ni": "3 Cu at 2.37 Å and 6 Sr (2 at 3.21 and 4 at 3.22 Å)", "Cu1": "1 Ni at 2.37 Å, 2 Cu at 2.44 Å and 6 Sr (4 at 3.20 and 2 at 3.25 Å)", "Cu2": "1 Ni at 2.37 Å, 2 Cu at 2.44 Å and 6 Sr (4 at 3.20 and 2 at 3.25 Å)"}, "lowest_mixture_of_other_formulas": [{"formula": "SrCu3", "space_group": "R-3m", "share_of_atoms": 0.556, "formation_energy_eV_per_atom": -0.062, "structure_is_from": "OQMD"}, {"formula": "Sr2Ni3", "space_group": "P-3m1", "share_of_atoms": 0.278, "formation_energy_eV_per_atom": -0.048, "structure_is_from": "OQMD"}, {"formula": "SrCu", "space_group": "P6_3/mmc", "share_of_atoms": 0.167, "formation_energy_eV_per_atom": -0.076, "structure_is_from": "the Materials Project"}], "energy_above_that_mixture_meV_per_atom": 70}, "notes_on_the_results": {"notes": ["No lower state came from starting with parallel or opposed spins."]}, "run_times": {"relaxation_and_ground_state": ["The learned potential PET-OMat, first guess at the structure, which DFT may not use (12 atoms): 10 s on 4 vCPUs (AMD EPYC).", "r²SCAN single point, 7 runs (12 atoms): from 16 s (144 k-points, light settings) to 70 s (147 k-points, spin-polarised, light settings) on 4 vCPUs (Intel Xeon), summing to 4.8 min.", "r²SCAN single point, 5 runs: from 12 s (12 atoms, 360 k-points) to 33 s (24 atoms, 72 k-points, spin-polarised, light settings) on 16 vCPUs, summing to 1.8 min.", "r²SCAN relaxation, 2 runs (12 atoms): 8 s (147 k-points, 5 steps) and 35 s (360 k-points, 4 steps) on 16 vCPUs.", "r²SCAN single point with band energies (12 atoms, 192 k-points, bands at 160 k-points): 13 s on 16 vCPUs (AMD EPYC).", "Together these used 64 vCPU-minutes."]}}